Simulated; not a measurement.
{"formula": "K2HoScTe4", "space_group": "P2/m", "property": "relaxed structure and formation energy", "method": {"name": "r²SCAN+rVV10", "program": "our DFT code"}, "notes": ["A learned potential took the relaxation's first steps, and DFT finished it. No distortion of lower symmetry was looked for, except any that an order of spins or orbitals brings, so the crystal may be unstable against one.", "The values with spin–orbit coupling rest on a further run, with no atom moved. All the others leave it out. In our tests on six compounds, our DFT code and VASP differed by 0.01 eV per atom on average in the coupling's effect on the formation energy.", "The hull is built from a list of measured and predicted phases of these elements, in the same method. Most of those were relaxed by a learned potential and then loosely by DFT, which in a few left the potential's cell as it was.", "A label such as K1 counts that element's sites, in the structure's order.", "The formation energy is relative to bcc K, hcp Ho (taken without spin, though weak 5d moments would lower that metal by about 20 meV per atom in r²SCAN with 4f frozen), hcp Sc (ferromagnetic in r²SCAN+rVV10, unlike the real metal; the moments lower that metal by about 40 meV per Sc atom) and trigonal Te.", "Our list of phases has no other structure of this formula, so none was compared.", "Ho is calculated as trivalent, with its 4f electrons held in the core, so their moment and levels are left out. Its PAW file is pslibrary's, regenerated with an added f projector that was set by agreement with VASP.", "Holding 4f in the core leaves false steps in formation energy from one lanthanide to the next. The energy above the hull mostly cancels these steps. A frozen 4f shell overstates the lanthanides' contraction. In our r²SCAN tests against measured cells, insulators' volumes were typically 2% too large with Pr or Nd and 1 to 2% too small with Dy to Tm, against 0.5% too large with Y, La or Lu.", "The gap in r²SCAN+rVV10 is typically 20 to 30% too narrow, by our tests.", "With spin–orbit coupling a gap in r²SCAN+rVV10 is usually too narrow, so it needn't be nearer the real one than the gap without.", "Its values with spin–orbit coupling are our DFT code's without it, plus the changes that VASP finds in r²SCAN, since our DFT code can't add it with our PAW files that hold 4f electrons in the core."], "values": {"formation_energy_eV_per_atom": -1.56, "energy_above_hull_meV_per_atom": 6, "band_gap_eV": 1.25, "gap_is_direct": true, "least_direct_gap_eV": 1.25, "density_g_per_cm3": 4.98, "volume_Å3_per_atom": 33.27, "magnetic_order_without_4f_moments": "none", "formation_energy_with_spin_orbit_eV_per_atom": -1.547, "band_gap_with_spin_orbit_eV": 0.96, "least_direct_gap_with_spin_orbit_eV": 0.96, "dimensions_of_bonding": 3, "is_polar": false, "nearest_neighbours_Å": {"Sc–Te": 2.97, "Ho–Te": 3.05, "K–Te": 3.43}, "neighbours": {"K1": "6 Te at 3.50 Å [KTe₆ octahedron, angles 77 to 103°]", "K2": "6 Te at 3.43 Å [KTe₆ octahedron, angles 77 to 103°]", "Ho": "6 Te (4 at 3.05 and 2 at 3.06 Å) [HoTe₆ octahedron, angles 86 to 94°]", "Sc": "6 Te (2 at 2.97 and 4 at 2.98 Å) [ScTe₆ octahedron, angles 86 to 94°]", "Te1": "1 Sc at 2.97 Å, 2 Ho at 3.05 Å and 3 K (2 at 3.43 and 1 at 3.50 Å)", "Te2": "2 Sc at 2.98 Å, 1 Ho at 3.06 Å and 3 K (1 at 3.43 and 2 at 3.50 Å)"}, "lowest_mixture_of_other_formulas": [{"formula": "KHoTe2", "space_group": "R-3m", "share_of_atoms": 0.5, "formation_energy_eV_per_atom": -1.648, "structure_is_by_analogy": true}, {"formula": "KScTe2", "space_group": "R-3m", "share_of_atoms": 0.5, "formation_energy_eV_per_atom": -1.485, "structure_is_by_analogy": true}], "energy_above_that_mixture_meV_per_atom": 6}, "structure": {"cell": {"a": 7.55, "b": 4.361, "c": 8.464, "beta": 107.29}, "sites": [["K", "1a", 0, 0, 0], ["K", "1e", 0.5, 0.5, 0], ["Ho", "1f", 0, 0.5, 0.5], ["Sc", "1g", 0.5, 0, 0.5], ["Te", "2m", 0.2445, 0, 0.7079], ["Te", "2n", 0.2742, 0.5, 0.2971]], "relaxed_in": "r²SCAN+rVV10", "before_relaxation": {"source": "a calculated one from the Alexandria database", "space_group": "P2/m", "cell": {"a": 7.617, "b": 4.397, "c": 8.598, "beta": 107.15}, "sites": [["K", "1a", 0, 0, 0], ["K", "1e", 0.5, 0.5, 0], ["Ho", "1f", 0, 0.5, 0.5], ["Sc", "1g", 0.5, 0, 0.5], ["Te", "2m", 0.2442, 0, 0.7053], ["Te", "2n", 0.2758, 0.5, 0.2999]]}}, "notes_on_the_results": {"notes": ["Through its 6 Te, Ho shares edges with 2 Ho and 4 Sc. Through its 6 Te, Sc shares edges with 4 Ho and 2 Sc. That count leaves out K.", "No moments survive from a start with parallel spins.", "The band gap is direct, at Γ.", "In VASP's r²SCAN, the gap with spin–orbit coupling is 0.98 eV, against 1.27 eV without it. Its band edges weren't searched for again with spin–orbit coupling, so its gap with that may be too wide."], "on_the_method": {"known_error": "On compounds with a large volume per atom in our tests, it missed measured formation enthalpies by 0.06 eV per atom and volumes by 1.7% on average. Its competing phases and elements may have used any of our builds. Put on one zero, their energies agreed within 0.13 meV per atom in nine of ten, but about one magnetic run in fifty ended in another state."}}, "run_times": {"relaxation_and_ground_state": ["The learned potential PET-OMat, first guess at the structure, which DFT may not use (8 atoms): 13 s on 4 vCPUs (Intel Xeon).", "Our DFT code, r²SCAN+rVV10 single point, 2 runs (8 atoms): 24 s (36 k-points, spin-polarised) and 31 s (144 k-points) on 4 vCPUs (Intel Xeon).", "Our DFT code, r²SCAN+rVV10 relaxation (8 atoms, 36 k-points, 5 steps): 21 s on 4 vCPUs (Intel Xeon).", "Our DFT code, r²SCAN+rVV10 single point with band energies (8 atoms, 36 k-points, bands at 96 k-points): 10 s on 16 vCPUs (Intel Xeon).", "Our DFT code, r²SCAN+rVV10 single point with band energies (8 atoms, 36 k-points, bands at 21 k-points): 18 s on 4 vCPUs (Intel Xeon)."]}}